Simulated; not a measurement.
{"formula": "Li8Pb2Mn2O11", "space_group": "P1", "property": "electric field gradients and quadrupole couplings", "method": {"name": "r²SCAN+U (U = 1.7 eV on Mn)", "program": "dft", "known_error": "In our tests on 74 crystals, none a known magnet or with a U, 83 quadrupole couplings lay typically 10% from the measured ones, but small ones can be far off, and in four salts with nearly degenerate d orbitals Fe's Mössbauer splittings were mostly 1.6 to 3 times too large."}, "notes": ["The gradients are for atoms at rest. Vzz is the tensor's principal value of largest size. A coupling is the size of eQVzz/h, for the isotope's tabulated quadrupole moment Q (Stone, IAEA, INDC(NDS)-0833, 2021). A site's number counts its element's sites in the structure's order.", "Spin–orbit coupling is left out, which can move the gradients at and beside Pb. In our tests it moved some heavy elements' by next to nothing, and Bi's in Bi₂Se₃ by over half.", "We haven't compared a gradient at Pb1 and Pb2 with measurement, so the known error doesn't cover it.", "The gradients are those of the magnetic state, whose order, uneven filling of the orbitals or slight distortion can give a site a gradient or an asymmetry that the structure's symmetry forbids. Where it makes a site's atoms differ, the largest is given. An NQR line leaves out the hyperfine field of that order, which would split it.", "The remaining notes are on the crystal's structure and ground state.", "In our tests on oxides, the gap in r²SCAN with a U missed measured ones by 0.5 eV on average, and was about as often too wide as too narrow.", "r²SCAN+U can choose the wrong magnetic order, or give one to a crystal that really has none."], "caution": "Some of these results are doubtful; see the notes after them.", "structure": {"cell": {"a": 5.247, "b": 5.46, "c": 8.523, "alpha": 89.46, "beta": 76.08, "gamma": 83.24}, "sites": [["Li", "1a", 0, 0, 0], ["Li", "1a", 0.085, 0.7591, 0.5658], ["Li", "1a", 0.2265, 0.2039, 0.4335], ["Li", "1a", 0.3427, 0.7858, 0.2476], ["Li", "1a", 0.4699, 0.2051, 0.1185], ["Li", "1a", 0.572, 0.5189, 0.5029], ["Li", "1a", 0.6817, 0.6447, 0.9305], ["Li", "1a", 0.8866, 0.3321, 0.6979], ["Pb", "1a", 0.4869, 0.0087, 0.7101], ["Pb", "1a", 0.9397, 0.4762, 0.1696], ["Mn", "1a", 0.2558, 0.5115, 0.8182], ["Mn", "1a", 0.7851, -0.0109, 0.3413], ["O", "1a", 0.0797, 0.8087, 0.8042], ["O", "1a", 0.1145, 0.0984, 0.2102], ["O", "1a", 0.2311, 0.4061, 0.6199], ["O", "1a", 0.3311, 0.5351, 0.0298], ["O", "1a", 0.4569, 0.8921, 0.4629], ["O", "1a", 0.6017, 0.3032, 0.2981], ["O", "1a", 0.5942, 0.591, 0.7281], ["O", "1a", 0.7146, 0.8465, 0.1422], ["O", "1a", 0.8629, 0.1023, 0.5266], ["O", "1a", 0.9439, 0.3544, 0.9261], ["O", "1a", 0.98, 0.6803, 0.3698]], "relaxed_in": "r²SCAN+U (U = 1.7 eV on Mn)", "starting_structure": "a calculated one from the Open Quantum Materials Database"}, "values": {"sites": {"Li1": {"Vzz_1e21_V_per_m2": 0.22, "asymmetry": 0.34, "isotope": "7Li", "quadrupole_coupling_size_MHz": 0.216, "highest_NQR_line_MHz": 0.11}, "Li2": {"Vzz_1e21_V_per_m2": 0.2, "asymmetry": 0.31, "isotope": "7Li", "quadrupole_coupling_size_MHz": 0.198, "highest_NQR_line_MHz": 0.1}, "Li3": {"Vzz_1e21_V_per_m2": 0.12, "asymmetry": 0.42, "isotope": "7Li", "quadrupole_coupling_size_MHz": 0.116, "highest_NQR_line_MHz": 0.06}, "Li4": {"Vzz_1e21_V_per_m2": -0.187, "asymmetry": 0.36, "isotope": "7Li", "quadrupole_coupling_size_MHz": 0.181, "highest_NQR_line_MHz": 0.092}, "Li5": {"Vzz_1e21_V_per_m2": 0.17, "asymmetry": 0.38, "isotope": "7Li", "quadrupole_coupling_size_MHz": 0.164, "highest_NQR_line_MHz": 0.084}, "Li6": {"Vzz_1e21_V_per_m2": 0.126, "asymmetry": 0.97, "isotope": "7Li", "quadrupole_coupling_size_MHz": 0.122, "highest_NQR_line_MHz": 0.07}, "Li7": {"Vzz_1e21_V_per_m2": 0.147, "asymmetry": 0.4, "isotope": "7Li", "quadrupole_coupling_size_MHz": 0.143, "highest_NQR_line_MHz": 0.073}, "Li8": {"Vzz_1e21_V_per_m2": 0.191, "asymmetry": 0.63, "isotope": "7Li", "quadrupole_coupling_size_MHz": 0.185, "highest_NQR_line_MHz": 0.099}, "Pb1": {"Vzz_1e21_V_per_m2": -36.1, "asymmetry": 0.62}, "Pb2": {"Vzz_1e21_V_per_m2": 16.6, "asymmetry": 0.49}, "Mn1": {"Vzz_1e21_V_per_m2": 8.1, "asymmetry": 0.43, "Vzz_axis": "towards a neighbouring O", "isotope": "55Mn", "quadrupole_coupling_size_MHz": 64.6, "highest_NQR_line_MHz": 18.7}, "Mn2": {"Vzz_1e21_V_per_m2": -0.98, "asymmetry": 0.9, "Vzz_axis": "at 14° to its shortest bond (to O)", "isotope": "55Mn", "quadrupole_coupling_size_MHz": 7.8, "highest_NQR_line_MHz": 2.1}, "O1": {"Vzz_1e21_V_per_m2": 10.2, "asymmetry": 0.48, "isotope": "17O", "quadrupole_coupling_size_MHz": 6.34, "highest_NQR_line_MHz": 1.82}, "O2": {"Vzz_1e21_V_per_m2": -5.88, "asymmetry": 0.56, "isotope": "17O", "quadrupole_coupling_size_MHz": 3.64, "highest_NQR_line_MHz": 1.04}, "O3": {"Vzz_1e21_V_per_m2": 6.25, "asymmetry": 0.78, "isotope": "17O", "quadrupole_coupling_size_MHz": 3.87, "highest_NQR_line_MHz": 1.06}, "O4": {"Vzz_1e21_V_per_m2": -4.88, "asymmetry": 0.87, "isotope": "17O", "quadrupole_coupling_size_MHz": 3.02, "highest_NQR_line_MHz": 0.816}, "O5": {"Vzz_1e21_V_per_m2": -6.97, "asymmetry": 0.62, "isotope": "17O", "quadrupole_coupling_size_MHz": 4.31, "highest_NQR_line_MHz": 1.22}, "O6": {"Vzz_1e21_V_per_m2": -7.54, "asymmetry": 0.78, "isotope": "17O", "quadrupole_coupling_size_MHz": 4.67, "highest_NQR_line_MHz": 1.28}, "O7": {"Vzz_1e21_V_per_m2": -7.31, "asymmetry": 0.51, "isotope": "17O", "quadrupole_coupling_size_MHz": 4.53, "highest_NQR_line_MHz": 1.3}, "O8": {"Vzz_1e21_V_per_m2": -7.14, "asymmetry": 0.54, "isotope": "17O", "quadrupole_coupling_size_MHz": 4.42, "highest_NQR_line_MHz": 1.26}, "O9": {"Vzz_1e21_V_per_m2": 6.41, "asymmetry": 0.63, "isotope": "17O", "quadrupole_coupling_size_MHz": 3.97, "highest_NQR_line_MHz": 1.12}, "O10": {"Vzz_1e21_V_per_m2": -6.5, "asymmetry": 0.78, "isotope": "17O", "quadrupole_coupling_size_MHz": 4.02, "highest_NQR_line_MHz": 1.1}, "O11": {"Vzz_1e21_V_per_m2": -7.42, "asymmetry": 0.86, "isotope": "17O", "quadrupole_coupling_size_MHz": 4.59, "highest_NQR_line_MHz": 1.24}}}, "ground_state": {"method": "r²SCAN+U", "program": "dft", "energy_above_hull_meV_per_atom": 88, "magnetic_order": "antiferromagnetic"}, "notes_on_the_results": {"notes": ["By Löwdin's projections, Mn1's d orbitals hold 5.07 electrons, and dxy + dx²−y² − (dxz + dyz)/2 − dz² is −0.04, with z along the axis of Vzz; Mn2's d orbitals hold 4.97 electrons, and dxy + dx²−y² − (dxz + dyz)/2 − dz² is −0.02, with z along the axis of Vzz. These counts move charge from anions to cations, so they compare only between sites with like neighbours, and to about 0.03 electron. A positive imbalance makes Vzz more positive, but uneven p orbitals, which aren't counted, often outweigh it.", "Where the asymmetry is near 1, Vzz's sign and axis say little."]}, "run_times": {"this_property": ["r²SCAN+U single point with electric field gradients (46 atoms, 96 k-points, spin-polarised): 4.8 min on 16 vCPUs (Intel Xeon).", "r²SCAN+U single point (46 atoms, 96 k-points, spin-polarised): 6.2 min on 16 vCPUs (Intel Xeon).", "Together these used 2.9 vCPU-hours."]}}